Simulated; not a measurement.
{"material": "Ruddlesden–Popper Ca₃Sn₂O₇, stress-free", "wanted": "its permittivity, soft modes and gap, as a capacitor's dielectric", "series": ["Ruddlesden–Popper A₃Sn₂O₇, stress-free: A changes", "Ruddlesden–Popper Ca₃M₂O₇, stress-free: M changes", "Ruddlesden–Popper Caₙ₊₁SnₙO₃ₙ₊₁, stress-free: n changes"], "method": "Plane-wave PAW DFT in VASP 6.6.1 (a patched build, r10), at 0 K and without spin, in a neutral periodic cell, Ca₆Sn₄O₁₄. It has a cutoff of 600 eV, mostly the GW potentials, a correction for Pulay stress, and 16 k-points, moved a quarter of a step off Γ. The learned potential PET-MAD searched for distortions from 34 shaken starts, and PBEsol relaxed its lowest minimum. Each functional relaxed the atoms and the lattice itself, and went on downhill wherever a vibration at Γ was unstable, alone or with a strain, whose stiffness was taken from the learned potential. So only distortions with this cell's period were tried. Force constants are by central differences: along all 69 directions in PBEsol, and along the soft and polar ones (10 in r²SCAN+rVV10 and 9 in the LDA) in the others, with PBEsol's between the rest. Optical permittivities and Born charges are by perturbation theory, which VASP doesn't have for meta-GGAs. So each permittivity that is labelled r²SCAN+rVV10 has that functional's structure and forces, but PBEsol's optical part and Born charges on that structure. For fields of 1 MV/cm, the atoms are relaxed at fixed strain under the field's forces on their zero-field Born charges, with the symmetry that the field leaves. Gaps are on a finer mesh through Γ. A hybrid's is for the r²SCAN+rVV10 structure, as PBEsol's gap there plus the hybrid's change from it on a coarse mesh. The dielectric-dependent hybrid is PBE0 with its share of exact exchange set to 1 over PBEsol's mean optical permittivity there.", "definitions": "Permittivities are relative and at fixed strain, for one domain with classical ions at 0 K, and have no part from moving walls, hopping defects or carriers. a, b and c are the conventional axes of the ideal Ruddlesden–Popper structure, as this cell deforms them. Where it shears them, values along a, b and c are along the three perpendicular directions that lie nearest to them. A mean is a third of the trace. A numerical range is for every force constant being 0.1 eV/Å² stiffer or softer, and a permittivity is given as over a value where a direction that carries a dipole is too flat to resolve. The permittivity between two fields is the change in electric displacement over the change in field, each applied to the relaxed cell. An axis's soft mode is the lowest transverse vibration that gives at least a tenth of the ions' permittivity along it, or else the one that gives most. Where several give about a tenth, a slight change in the forces can change which that is. A negative frequency is an imaginary one. A polar distortion is one that allows a polarisation which the ions on their ideal sites wouldn't, and may be only a dopant's off-centring. Shifts are from the nearest ideal sites, less the anions' mean shift. Their polarisation has no part from the electrons, and includes that of the atoms that move around a dopant or vacancy, which isn't ferroelectricity. Space groups hold within 0.012 Å, and coordinations are Hoppe's effective ones. A cell's framework is the bonds of the cations on Sn's sites, up to 1.3 times each one's mean length. The cell counts as its phase while it keeps most of the ideal framework's bonds, gains few others, and keeps roughly its shape, so it may be tilted, distorted, or rebuilt around a dopant.", "known_errors": ["Against measurements, where the first method is judged by marks that were set beforehand. In these checks alone, a cell with any polar distortion counts as having a 1/ε of 0, since none of the measured crystals is ferroelectric.", "1/ε of zirconates, hafnates, scandates and like perovskites at room temperature, in r²SCAN+rVV10, PBEsol and the LDA: 22 values are off by a mean 10%, 13% and 11%, or with signs −2.5%, −8% and −2.3% (mark 20%). That passes.", "1/ε between undoped oxides or their axes, in r²SCAN+rVV10, PBEsol and the LDA: 20 changes are off by 23%, 24% and 26% of their mean size (mark 50%); the sign is right in 20, 20 and 20 of 20 (mark 80%). That passes. Scored again afterwards, with each polar cell's own permittivity: 20 changes are off by 24%, 26% and 26% of their mean size; the sign is right in 20, 19 and 20 of 20.", "The permittivity in a field has no check against measurements for such oxides.", "Undoped oxides' soft modes at room temperature, in r²SCAN+rVV10, PBEsol and the LDA: 11 values are off by a mean 17%, 27% and 15%, or with signs −14%, −27% and −9% (mark 15%). That misses.", "Undoped oxides' lattice constants at room temperature, in r²SCAN+rVV10, PBEsol and the LDA: 12 values are off by a mean 0.2%, 0.3% and 1.2%, or with signs −0.2%, −0.3% and −1.2% (mark 0.5%). That passes.", "Undoped oxides' optical permittivity, which for the first method is PBEsol's on its structure, in r²SCAN+rVV10, PBEsol and the LDA: 7 values are off by a mean 15%, 16% and 15%, or with signs 15%, 16% and 15% (mark 10%). That misses.", "Undoped oxides' gaps, mostly optical ones, in HSE06, the dielectric-dependent hybrid, r²SCAN+rVV10, PBEsol and the LDA: 18 values are off by a mean 8%, 6%, 29%, 42% and 40%, or with signs −2.6%, 3.0%, −29%, −42% and −40% (mark 10%); 11 changes are off by 38%, 20%, 38%, 48% and 43% of their mean size (mark 50%); the sign is right in 10, 11, 10, 9 and 10 of 11 (mark 80%). That passes.", "A ferroelectric cell's permittivity is that of one frozen domain. So a dopant or strain that makes it more polar can lower it here, and yet raise it at room temperature, by bringing the Curie point nearer. No such permittivity has a check against measurements.", "A finer k-mesh moved a soft mode's force constant by up to 0.1 eV/Å² in rutile, anatase and SrTiO₃, which is about 3% of a permittivity of 100, and 30% of one of 1,000. Equivalent axes can differ by as much. Four cases were repeated whole on finer meshes, which moved their gaps by under 1%.", "In the first 63 repeats in Quantum ESPRESSO, with other potentials, PBEsol's 1/ε differed by a median 3%. Soft crystals differed more: KTaO₃'s permittivity was about 330 here and 2,500 there, and BaO's 109 and 75.", "The learned potential slightly favours polar forms. Of the first 135 cells that were searched again from another seed, two ended lower, by 1 and 4 meV per formula unit. "], "static_permittivity_along_a_b_c": {"r²SCAN+rVV10": [13.7, 13.7, 13.4], "PBEsol": [14.7, 14.7, 15.1], "LDA": [13.8, 13.8, 14.5]}, "mean_static_permittivity": {"r²SCAN+rVV10": 13.6, "PBEsol": 14.9, "LDA": 14.0}, "optical_permittivity_along_a_b_c": {"PBEsol on the r²SCAN+rVV10 structure": [4.13, 4.13, 4.04], "PBEsol": [4.17, 4.17, 4.07], "LDA": [4.11, 4.11, 4.02]}, "along c (the most polarisable axis in PBEsol)": {"static_permittivity's_numerical_range": {"r²SCAN+rVV10": [13.1, 13.7], "PBEsol": [14.7, 15.6], "LDA": [14.1, 14.9]}, "permittivity_between_fields_of_±1_MV_per_cm": {"r²SCAN+rVV10": 13.4, "PBEsol": 15.1, "LDA": 14.4}, "polarisation_gained_in_each_field_uC_per_cm2": {"r²SCAN+rVV10": [1.09, 1.09], "PBEsol": [1.25, 1.25], "LDA": [1.19, 1.19]}, "energy_stored_in_each_field_J_per_cm3": {"r²SCAN+rVV10": [0.55, 0.55], "PBEsol": [0.62, 0.62], "LDA": [0.6, 0.6]}}, "soft_mode_along_a_b_c_per_cm": {"r²SCAN+rVV10": [185, 185, 158], "PBEsol": [173, 173, 94], "LDA": [179, 179, 95]}, "its_share_of_the_ions'_permittivity": {"r²SCAN+rVV10": [0.14, 0.14, 0.13], "PBEsol": [0.16, 0.16, 0.12], "LDA": [0.17, 0.17, 0.13]}, "the_cell's_lowest_and_highest_optical_vibration_per_cm": {"PBEsol": [91, 678]}, "gap_eV": {"r²SCAN+rVV10": 3.53, "PBEsol": 2.79, "LDA": 3.03, "HSE06": 4.55, "dielectric-dependent hybrid": 5.23}, "dielectric-dependent_hybrid's_share_of_exact_exchange": 0.244, "space_group": {"r²SCAN+rVV10": "Cmc2_1, with a polar distortion", "PBEsol": "Cmc2_1, with a polar distortion", "LDA": "Cmc2_1, with a polar distortion"}, "a_b_c_A": {"r²SCAN+rVV10": [3.978, 3.978, 19.611], "PBEsol": [3.989, 3.989, 19.569], "LDA": [3.947, 3.947, 19.367]}, "angles_deg": {"r²SCAN+rVV10": [90.0, 90.0, 91.7], "PBEsol": [90.0, 90.0, 91.8], "LDA": [90.0, 90.0, 91.9]}, "volume_per_formula_unit_A3": {"r²SCAN+rVV10": 155.08, "PBEsol": 155.62, "LDA": 150.78}, "mean_polar_shift_of_Sn_along_a_b_c_A": {"r²SCAN+rVV10": [0.023, -0.023, 0.0], "PBEsol": [0.025, -0.025, 0.0], "LDA": [0.025, -0.025, 0.0]}, "polarisation_of_the_ions'_shifts_by_formal_charges_uC_per_cm2": {"r²SCAN+rVV10": 11.7, "PBEsol": 12.4, "LDA": 12.8}, "mean_angle_at_the_anions_that_join_octahedra_deg": {"r²SCAN+rVV10": 146.7, "PBEsol": 145.7, "LDA": 145.3}, "what_explains_them_in_r²SCAN+rVV10": {"by_element": {"Ca": {"mean_bond_A": 2.382, "shortest_bond_A": 2.248, "coordination": 5.8, "largest_shift_A": 0.4, "mean_PBEsol_born_charge_along_a_b_c_e": [2.37, 2.37, 2.47]}, "Sn": {"mean_bond_A": 2.066, "shortest_bond_A": 2.04, "coordination": 6.0, "largest_shift_A": 0.1, "mean_PBEsol_born_charge_along_a_b_c_e": [4.23, 4.23, 3.8]}, "O": {"largest_shift_A": 0.66, "mean_PBEsol_born_charge_along_a_b_c_e": [-2.23, -2.23, -2.14]}}, "framework's_bonds": {"ideal": 24, "lost": 0, "new": 0}, "valence_edge": {"over_the_mean_potential_at_the_oxygen_cores_eV": 121.49, "elements'_shares": {"O": 0.93}}, "conduction_edge": {"over_the_mean_potential_at_the_oxygen_cores_eV": 125.02, "elements'_shares": {"O": 0.48, "Sn": 0.37, "Ca": 0.15}}}, "r²SCAN+rVV10_structure": {"cell_A": [[3.919, 3.919, 0.0], [4.036, -4.036, 0.0], [-1.959, -1.96, -9.805]], "fractional_positions": {"Ca": "0.1841 0.5558 0.3835; 0.9862 0.4428 0.0000; 0.6994 0.0558 0.3835; 0.3159 0.0558 0.6165; 0.5138 0.9428 0.0000; 0.8006 0.5558 0.6165", "Sn": "0.3986 0.4984 0.7993; 0.1014 0.9984 0.2007; 0.9008 0.9984 0.7993; 0.5992 0.4984 0.2007", "O": "0.0762 0.2963 0.7572; 0.1810 0.7963 0.7572; 0.3902 0.4617 0.5990; 0.3190 0.2963 0.2428; 0.6190 0.1979 0.8438; 0.1098 0.9617 0.4010; 0.7088 0.9617 0.5990; 0.1053 0.0372 0.0000; 0.4238 0.7963 0.2428; 0.7247 0.6979 0.8438; 0.8810 0.6979 0.1562; 0.7753 0.1979 0.1562; 0.7912 0.4617 0.4010; 0.3947 0.5372 0.0000"}}, "run_times": ["a search with the learned potential PET-MAD, 3 runs (16 to 24 atoms): 34 to 78 s each on 16 vCPUs (AMD EPYC, Intel Xeon).", "PBEsol relaxation in VASP, 6 runs (16 to 24 atoms): 96 to 258 s each on 16 vCPUs (AMD EPYC, Intel Xeon).", "PBEsol forces on displaced atoms in VASP, 7 runs (16 to 24 atoms): 248 to 1,566 s each on 16 vCPUs (AMD EPYC, Intel Xeon).", "r²SCAN+rVV10 relaxation in VASP, 3 runs (16 to 24 atoms): 691 to 1,041 s each on 16 vCPUs (AMD EPYC).", "PBEsol permittivity and Born charges by perturbation theory in VASP, 4 runs (16 to 24 atoms): 528 to 1,381 s each on 16 vCPUs (AMD EPYC).", "r²SCAN+rVV10 forces on displaced atoms in VASP, 8 runs (16 to 24 atoms): 550 to 915 s each on 16 vCPUs (AMD EPYC, Intel Xeon).", "r²SCAN+rVV10 relaxation under constant forces in VASP (24 atoms): 1,054 s on 16 vCPUs (AMD EPYC).", "r²SCAN+rVV10 levels on a fine mesh in VASP (24 atoms): 294 s on 16 vCPUs (AMD EPYC).", "PBEsol relaxation under constant forces in VASP (24 atoms): 283 s on 16 vCPUs (AMD EPYC).", "PBEsol levels on a fine mesh in VASP, 4 runs (16 to 24 atoms): 134 to 185 s each on 16 vCPUs (AMD EPYC, Intel Xeon).", "LDA relaxation in VASP, 3 runs (16 to 24 atoms): 183 to 272 s each on 16 vCPUs (AMD EPYC, Intel Xeon).", "LDA forces on displaced atoms in VASP, 3 runs (16 to 24 atoms): 131 to 677 s each on 16 vCPUs (AMD EPYC).", "LDA permittivity and Born charges by perturbation theory in VASP (24 atoms): 1,150 s on 16 vCPUs (AMD EPYC).", "LDA relaxation under constant forces in VASP (24 atoms): 277 s on 16 vCPUs (AMD EPYC).", "LDA levels on a fine mesh in VASP (24 atoms): 148 s on 16 vCPUs (AMD EPYC).", "HSE06 single point in VASP, 3 runs (16 to 24 atoms): 238 to 920 s each on 32 vCPUs (AMD EPYC, Intel Xeon).", "dielectric-dependent hybrid single point in VASP (24 atoms): 466 s on 32 vCPUs (Intel Xeon)."]}